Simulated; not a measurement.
{"formula": "Sc6RhAl2", "space_group": "P-62m", "property": "plasma frequency and Fermi velocity", "method": {"name": "r²SCAN", "program": "The DFT code and BoltzTraP2 26.3.1", "known_error": "In our tests on 28 metals, its plasma frequencies missed the measured ones by 13% in the median and were mostly too high, most of all in the magnets Fe and FeSn, at 1.7 and 2.6 times the measured."}, "notes": ["BoltzTraP2 interpolated the bands from 266 irreducible k-points. The sums over the Fermi surface are at 300 K, without spin–orbit coupling. The plasma frequency is Drude's, unscreened. All electrons are taken to have one mean free path λ, which isn't calculated. Correlations that make electrons heavier are left out.", "These are the figures of the magnetic order that is given, and can change much with that order.", "The remaining notes are on the crystal's structure and ground state.", "r²SCAN can give a metal moments that are too large, or that the real one lacks, and can choose the wrong order."], "values": {"plasma_frequency_eV": 2.69, "rms_fermi_velocity_1e5_m_per_s": 2.88, "resistivity_times_mean_free_path_1e-16_ohm_m2": 21.5, "lowest_plasma_frequency_eV": 1.74, "highest_plasma_frequency_eV": 3.96, "resistivity_times_mean_free_path_along_best_axis_1e-16_ohm_m2": 10.9, "resistivity_times_mean_free_path_along_worst_axis_1e-16_ohm_m2": 42.4, "spin_polarisation_of_current_percent": 15}, "structure": {"cell": {"a": 8.018, "c": 3.465}, "sites": [["Sc", "3f", 0.3969, 0, 0], ["Sc", "3g", 0.7499, 0, 0.5], ["Rh", "1a", 0, 0, 0], ["Al", "2d", "1/3", "2/3", 0.5]], "relaxed_in": "r²SCAN", "starting_structure": "a calculated one from the Alexandria database"}, "ground_state": {"method": "r²SCAN", "program": "dft", "energy_above_hull_meV_per_atom": 40, "magnetic_order": "ferromagnetic"}, "notes_on_the_results": {"notes": ["The plasma frequency is 1.74 eV in the ab plane and 3.96 along c, with a root mean square of 2.69.", "The resistivity times λ is 42.4 × 10⁻¹⁶ Ω m² in the ab plane and 10.9 along c, with a harmonic mean of 21.5.", "The mean plasma frequency is 2.04 eV for the majority spin and 1.76 eV for the minority spin, which add in squares. In these sums the two spins have 0.52 and 0.20 states per eV and atom, with root-mean-square velocities of 2.57 and 3.57 × 10⁵ m/s. With one relaxation time, the current's spin polarisation is 15%, in favour of the majority spin."]}, "run_times": {"this_property": ["r²SCAN single point with band energies, 5 runs (9 atoms, 504 k-points, spin-polarised): from 25 s (bands at 49 k-points) to 49 s (bands at 320 k-points) on 16 vCPUs (AMD EPYC), summing to 3.1 min.", "BoltzTraP2, band interpolation and Boltzmann transport, 3 runs (9 atoms): from 4 s (16 bands, 49 irreducible k-points) to 6 s (19 bands, 266 irreducible k-points) on 4 vCPUs (Intel Xeon), summing to 16 s.", "Together these used 50 vCPU-minutes."]}}